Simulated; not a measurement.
{"formula": "V3OF11", "space_group": "P1", "property": "Bader charges", "method": {"name": "r²SCAN+U+rVV10 (U = 1 eV on V), with Bader's analysis of the density", "program": "our DFT code", "known_error": "In our tests on over 100 crystals, our DFT code's and VASP's mean charges of an element differed by 0.01 e in the median, and by about 0.3 e at most, in perchlorates, where our DFT code's match a calculation with all the electrons."}, "notes": ["Sites are numbered by element in the order of the structure's list, and are given only where an element's atoms differ by 0.05 e or more.", "A Bader charge is not an oxidation state: in a salt it's usually smaller, and in an alloy it also counts how the atoms share the space.", "Our own script averages the atoms' charges, and gives any maximum of the density on a bond between two like atoms of a non-metal or metalloid to those atoms.", "The remaining notes are on the crystal's structure and ground state.", "In our tests on five chlorides and bromides, the gap in r²SCAN with a U was up to 1.5 eV too narrow. We have tested no fluoride, whose gap may be several eV too narrow.", "r²SCAN+U+rVV10 can choose the wrong magnetic order, or give one to a crystal that really has none.", "A U can give moments to a compound with one d electron that really has none, as it does the metal SrVO₃, and VO₂, whose ions really pair."], "caution": "The crystal's structure or ground state is in some doubt; see the notes after the results.", "values": {"mean_charges_e": {"V": 2.46, "O": -0.78, "F": -0.6}, "charges_of_unlike_sites_e": {"V1": 2.42, "V2": 2.44, "V3": 2.51, "V4": 2.51, "V5": 2.44, "V6": 2.42, "F1": -0.54, "F2": -0.53, "F3": -0.54, "F4": -0.68, "F5": -0.67, "F6": -0.67, "F7": -0.68, "F8": -0.55, "F9": -0.54, "F10": -0.53, "F11": -0.54, "F12": -0.54, "F13": -0.54, "F14": -0.68, "F15": -0.66, "F16": -0.66, "F17": -0.66, "F18": -0.66, "F19": -0.68, "F20": -0.54, "F21": -0.54, "F22": -0.54}, "mean_basin_volumes_Å3": {"V": 6.5, "O": 13.4, "F": 13.5}}, "structure": {"cell": {"a": 4.955, "b": 5.343, "c": 13.874, "alpha": 81.54, "beta": 89.98, "gamma": 89.99}, "sites": [["V", "1a", 0, 0, 0], ["V", "1a", 0.0216, 0.6921, 0.6685], ["V", "1a", 0.0545, 0.3033, 0.3395], ["V", "1a", 0.4862, 0.4706, 0.0063], ["V", "1a", 0.5218, 0.1922, 0.6685], ["V", "1a", 0.5409, 0.8325, 0.3332], ["O", "1a", 0.2216, 0.0464, 0.3691], ["O", "1a", 0.3192, 0.2137, 0.036], ["F", "1a", 0.1434, 0.0523, 0.8852], ["F", "1a", 0.1428, 0.3886, 0.2183], ["F", "1a", 0.1426, 0.7131, 0.5506], ["F", "1a", 0.2113, 0.3772, 0.7029], ["F", "1a", 0.2021, 0.694, 0.0353], ["F", "1a", 0.3385, 0.5267, 0.3687], ["F", "1a", 0.3323, 0.8775, 0.7025], ["F", "1a", 0.4001, 0.2152, 0.5507], ["F", "1a", 0.3987, 0.8848, 0.2183], ["F", "1a", 0.3989, 0.5552, 0.8849], ["F", "1a", 0.6438, 0.1727, 0.786], ["F", "1a", 0.6387, 0.8377, 0.4526], ["F", "1a", 0.6403, 0.5115, 0.1153], ["F", "1a", 0.7115, 0.5076, 0.6339], ["F", "1a", 0.7043, 0.8299, 0.9664], ["F", "1a", 0.736, 0.1565, 0.2998], ["F", "1a", 0.8051, 0.3238, 0.9668], ["F", "1a", 0.8364, 0.662, 0.2995], ["F", "1a", 0.8321, 0.0077, 0.6337], ["F", "1a", 0.8996, 0.3441, 0.4484], ["F", "1a", 0.9009, 0.6718, 0.7861], ["F", "1a", 0.9029, 1.0051, 0.1194]], "relaxed_in": "r²SCAN+U+rVV10 (U = 1 eV on V)", "starting_structure": "a calculated one from the Materials Project"}, "ground_state": {"method": "r²SCAN+U+rVV10", "program": "our DFT code", "energy_above_hull_meV_per_atom": 13, "magnetic_order": "ferrimagnetic", "kind_of_order_is_decided_in_this_method": false}, "notes_on_the_results": {"notes": ["The remaining notes are on the crystal's structure and ground state.", "Another structure of this formula, one from the Materials Project in space group Pc, lies 7 meV per atom below the crystal.", "The magnetic order is undecided, since the lowest states are too close to rank with confidence."]}, "run_times": {"this_property": ["Our DFT code, r²SCAN+U+rVV10 single point with Bader charges (30 atoms, 112 k-points, spin-polarised): 4.0 min on 16 vCPUs (Intel Xeon)."]}}